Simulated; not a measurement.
{"formula": "Ag6Mo10O33", "space_group": "P-1", "property": "point defect", "of": {"defect": "N on O's site", "site": ["O", "2i", 0.1864, 0.1756, 0.5188]}, "method": {"name": "r²SCAN supercell at one k-point, searched from several starting structures in PBEsol, corrected for its size, and set against HSE06's band edges", "program": "VASP 6.6.1, with our DFT code for the band edges and the permittivity, and pydefect 0.10.1 for the correction", "known_error": "Twenty-four acceptors' levels were 0.26 eV from measured ones on average, and mostly too deep, and localised holes were up to 0.8 eV too deep; formation energies were 0.5 eV off for Schottky and Frenkel pairs, nearly all in halides, and a like calculation of neutral oxygen vacancies was 0.8 eV off."}, "notes": ["Charges from +1 to −1 were calculated, in a supercell of 98 atoms whose images lie 9.5 Å apart. There, at one mean-value k-point, away from Γ, VASP relaxed eleven defect structures with PBEsol, and then, with r²SCAN, the best at each charge that the defect held. A relaxation stops, often at its first step in the second functional, once it is predicted to gain under 4 meV more in the first or 8 meV in the second, and that gain is counted. One that runs out of steps may have up to 50 meV left. The size correction (after Kumagai and Oba) uses a static permittivity of 12 to 30 by axis. Of three sites it is on the one that is lowest at a charge of −1, by 0.18 and 0.25 eV in PBEsol. Its other charges were started only there, and on another site its levels may differ. Of the 17 sites that O has, only three were calculated.", "Only the nearest neighbours are listed, so longer bonds may be left out. In such a compound of Mo, HSE06's gap may be too wide as well as too narrow, and the levels' depths err with it. The edges' error also passes into the formation energies of charged states, and of those with a shallow or localised carrier.", "The remaining notes are on the crystal's structure and ground state.", "r²SCAN puts Cu's and Ag's filled d levels too high, so such a compound's gap is typically 0.8 to 1.5 eV too narrow, and can close."], "caution": "Some of these results are doubtful; see the notes after them.", "structure": {"cell": {"a": 7.527, "b": 8.18, "c": 11.269, "alpha": 83.68, "beta": 77.36, "gamma": 74.75}, "sites": [["Ag", "2i", 0.1606, 0.478, 0.2098], ["Ag", "2i", 0.347, 0.0146, 0.2474], ["Ag", "2i", 0.494, 0.4472, 0.7621], ["Mo", "2i", 0.0678, 0.7647, 0.5074], ["Mo", "2i", 0.1505, 0.2041, 0.97], ["Mo", "2i", 0.182, -0.0007, 0.6842], ["Mo", "2i", 0.2904, 0.797, 0.9836], ["Mo", "2i", 0.4348, 0.2281, 0.4922], ["O", "1a", 0, 0, 0], ["O", "2i", 0.0302, 0.0115, 0.3764], ["O", "2i", 0.0373, 0.6201, 0.6264], ["O", "2i", 0.0993, 0.1713, 0.7742], ["O", "2i", 0.1054, 0.6686, 0.0218], ["O", "2i", 0.1787, 0.2122, 0.1181], ["O", "2i", 0.1778, 0.6512, 0.3814], ["O", "2i", 0.1864, 0.1756, 0.5188], ["O", "2i", 0.215, 0.8273, 0.7879], ["O", "2i", 0.2574, 0.3539, 0.8887], ["O", "2i", 0.2937, 0.8242, 0.5303], ["O", "2i", 0.327, 0.8006, 0.1301], ["O", "2i", 0.3484, 0.0065, 0.9208], ["O", "2i", 0.3915, 0.3826, 0.5917], ["O", "2i", 0.4049, 0.3306, 0.3531], ["O", "2i", 0.4432, 0.0148, 0.6216], ["O", "2i", 0.4839, 0.6509, 0.9147]], "relaxed_in": "r²SCAN", "starting_structure": "a calculated one from the Materials Project"}, "values": {"host_band_gap_eV": 3.12, "stable_charges": [1, 0, -1], "transition_levels": [{"charges": "+1/0", "above_valence_band_eV": null, "below_conduction_band_eV": null}, {"charges": "0/-1", "above_valence_band_eV": null, "below_conduction_band_eV": null}], "formation_energy_with_fermi_level_at_valence_band_top_eV": {"+1": 4.54, "0": null, "-1": 5.28}, "formation_energy_with_fermi_level_in_mid_gap_eV": 3.72, "growth_for_these_energies": {"chemical_potentials_from_elements_at_0_K_eV": {"N": -1.03, "O": -1.07}, "in_equilibrium_with": ["the phases into which the crystal would decompose, in its place", "elemental Ag", "N₂ gas at 1000 K and 1 bar", "solid MoO₃ from the Materials Project", "solid Ag₄Mo₅O₁₇ (structure by analogy)"]}, "unpaired_electrons": {"+1": 0, "0": 1, "-1": 0}}, "ground_state": {"method": "r²SCAN", "program": "our DFT code", "energy_above_hull_meV_per_atom": 15, "magnetic_order": "none"}, "notes_on_the_results": {"notes": ["Aligned by the mean electrostatic potential, HSE06's valence-band top lies 0.76 eV below r²SCAN's, and its conduction-band bottom 0.36 eV above r²SCAN's, whose gap is 2.00 eV with the supercell's settings. Unless it is said below, a deep level stays put while those edges move, so its depth changes by that edge's shift.", "The charges' crossing (+1/−1) lies 0.37 eV above the valence-band top.", "At a charge of −1, it has 3 Mo at 1.87 to 2.22 Å, where O had 3 Mo at 1.93 to 2.23 Å. At a charge of +1, it has 1 O at 1.51 Å and 1 Mo at 1.95 Å, where O had 3 Mo at 1.93 to 2.23 Å (of which 2 Mo are now 2.13 to 2.45 Å away), and lies 0.3 Å off the site, and one O atom has moved 0.7 Å towards the defect's site. At a charge of 0 the defect has the localised hole. 55% of its orbital is on one Ag. The Ag's 6 bonds to O, of 2.27 to 2.53 Å, change by between −0.38 and +0.66 Å. The Ag moves 0.70 Å relative to those neighbours.", "By these energies the crystal can't form from O₂ at 1000 K and 1 bar (−1.10 eV for O), so, of the growths that its competing phases allow, the one that needs the least of that gas is taken, whether or not it is the best. These energies put the crystal 15 meV per atom above its competing phases of other formulas, which is within the functional's error, so it is taken as level with them, which narrows the chemical potentials' range or fixes them.", "The following capture's numbers are only for information, and aren't settled, since the energy of one of its two charges isn't. At a charge of 0 the defect can capture an electron from the conduction-band bottom, which frees 2.42 eV. The atoms then move, by 9.4 amu^½ Å in mass-weighted distance, and give 0.70 eV to phonons, so the emission peaks at 1.72 eV. Of that relaxation, 0.20 eV is the correction for the cell's size, mostly for the ions' polarisation beyond it. The motion and its forces are only those within the cell. By the forces that set off that motion, the phonons' mean energy is 57 meV, and so the Huang–Rhys factor is 12. That makes the band 0.47 eV wide at half its height in the cold, and 0.53 eV at 300 K. The two states' parabolas cross 1.1 eV up, which is the classical barrier to capture without light. Any error in HSE06's gap passes into these energies.", "A hole traps itself beside it by 0.70 eV, and in the perfect crystal by 0.72 eV, so the defect hardly binds it, and the energy and levels at a charge of 0 aren't counted.", "These numbers aren't settled, and are only for information. With the Fermi level at the valence-band top, the formation energy came out at 4.58 eV at a charge of 0. A localised carrier's energy is from an orbital of the distorted cell without it, and moves with its band edge from r²SCAN to HSE06. Counted from the valence-band top, the runs put the level (+1/0) at 0.04 eV and the level (0/−1) at 0.70 eV."]}, "run_times": {"this_property": ["Our DFT code, r²SCAN single point (49 atoms, 18 k-points): 11 s on 16 vCPUs (AMD EPYC).", "Our DFT code, HSE06 single point with band energies (49 atoms, 18 k-points, bands at 4 k-points): 8.1 min on 32 vCPUs (AMD EPYC).", "Our DFT code, r²SCAN single point with band energies (49 atoms, 32 k-points, bands at 4 k-points): 18 s on 16 vCPUs (AMD EPYC).", "Our DFT code, r²SCAN DFPT Γ-point phonons, permittivity and Born charges with their ground state (49 atoms, 32 k-points, further k-points of its own for the field's response): 8.8 min on 16 vCPUs (AMD EPYC).", "Our DFT code, r²SCAN DFPT Γ-point phonons with their ground state (49 atoms, 96 k-points): 34 min on 16 vCPUs (AMD EPYC).", "pydefect, finite-size charge corrections, 17 runs: 2 to 4 s each on 4 vCPUs (Intel Xeon), summing to 56 s.", "Its runs, timed or not, include those on the perfect crystal, and any on an element, but not those behind its hull of competing phases."]}}